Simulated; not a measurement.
{"formula": "Rb3SrNp2O9", "space_group": "P3m1", "property": "Bader charges", "method": {"name": "r²SCAN+U (U = 1 eV on Np), with Bader's analysis of the density", "program": "our DFT code", "known_error": "In our tests on over 100 crystals, our DFT code's and VASP's mean charges of an element differed by 0.01 e in the median, and by about 0.3 e at most, in perchlorates, where our DFT code's match a calculation with all the electrons."}, "notes": ["Sites are numbered by element in the order of the structure's list, and are given only where an element's atoms differ by 0.05 e or more.", "A Bader charge is not an oxidation state: in a salt it's usually smaller, and in an alloy it also counts how the atoms share the space.", "Our own script averages the atoms' charges, and gives any maximum of the density on a bond between two like atoms of a non-metal or metalloid to those atoms.", "The values leave out spin–orbit coupling.", "The remaining notes are on the crystal's structure and ground state.", "The ground state's moments on neptunium are the spins alone, without the orbital moments that spin–orbit coupling brings. The real moments on neptunium, and their order, may be quite different, or they may vanish.", "With spin–orbit coupling a gap in r²SCAN+U is usually too narrow, so it needn't be nearer the real one than the gap without.", "r²SCAN+U can choose the wrong magnetic order, or give one to a crystal that really has none.", "With a U, an order of the f orbitals can distort a crystal far more than it really does."], "caution": "The crystal's structure or ground state is in some doubt; see the notes after the results.", "structure": {"cell": {"a": 6.197, "c": 7.633}, "sites": [["Rb", "1a", 0, 0, 0], ["Rb", "1b", "1/3", "2/3", 0.3372], ["Rb", "1c", "2/3", "1/3", 0.6547], ["Sr", "1a", 0, 0, 0.4954], ["Np", "1b", "1/3", "2/3", 0.8413], ["Np", "1c", "2/3", "1/3", 0.1568], ["O", "3d", 0.1846, 0.8154, 0.6929], ["O", "3d", 0.4953, 0.5047, 0.9944], ["O", "3d", 0.8169, 0.1831, 0.3043]], "relaxed_in": "r²SCAN+U (U = 1 eV on Np)", "starting_structure": "a calculated one from the Alexandria database"}, "values": {"mean_charges_e": {"Rb": 0.86, "Sr": 1.64, "Np": 2.86, "O": -1.1}, "charges_of_unlike_sites_e": {"Np1": 2.92, "Np2": 2.8, "O1": -1.08, "O2": -1.1, "O3": -1.14}, "mean_basin_volumes_Å3": {"Rb": 23.6, "Sr": 16.6, "Np": 13.8, "O": 15.4}}, "ground_state": {"method": "r²SCAN+U", "program": "our DFT code", "energy_above_hull_meV_per_atom": 60, "magnetic_order": "ferromagnetic", "kind_of_order_is_decided_in_this_method": false}, "notes_on_the_results": {"notes": ["The remaining notes are on the crystal's structure and ground state.", "The crystal's relaxation began in space group P-3m1 with 15 atoms in the primitive cell, and didn't keep that symmetry.", "The magnetic order is undecided, since the lowest states are too close to rank with confidence."]}, "run_times": {"this_property": ["Our DFT code, r²SCAN+U single point with Bader charges (15 atoms, 144 k-points, spin-polarised): 2.0 min on 4 vCPUs (Intel Xeon)."]}}